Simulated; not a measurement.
{"formula": "C8H13NO3", "space_group": "P-1", "property": "relaxed structure and formation energy", "method": {"name": "r²SCAN+rVV10", "program": "dft", "known_error": "On molecular and organic crystals with hydrogen in our tests, none with a Hubbard U, it put 14 formation energies 0.1 eV per atom below their measured enthalpies, and made volumes 5% too small, on average. Its competing phases and elements may have used any of our builds. Put on one zero, their energies agreed within 0.13 meV per atom in nine of ten, but about one magnetic run in fifty ended in another state."}, "notes": ["The hull is built from a list of measured and predicted phases of these elements, in the same method. Most of those were relaxed by a learned potential and then loosely by DFT, which in a few left the potential's cell as it was.", "The formation energy leaves out zero-point energy, which matters with so much hydrogen.", "The cohesive energy is relative to free atoms, and not to free molecules.", "An organic compound can lie far above the hull and still keep, since its bonds change only over high barriers.", "The groups are judged by their atoms' distances, and leave out bonds to metals.", "A label such as C1 counts that element's sites, in the structure's order.", "The formation energy is relative to graphite, H₂ molecules, O₂ molecules and N₂ molecules.", "Our list of phases has no other structure of this formula, so none was compared.", "In a crystal of molecules, the gap in r²SCAN+rVV10 was typically 35 to 45% narrower than by G₀W₀ in our tests."], "values": {"formation_energy_eV_per_atom": -0.292, "energy_above_hull_meV_per_atom": 205, "cohesive_energy_eV_per_atom": 4.51, "band_gap_eV": 4.34, "gap_is_direct": false, "least_direct_gap_eV": 4.52, "density_g_per_cm3": 1.41, "volume_Å3_per_atom": 8.04, "magnetic_order": "none", "covalent_groups_of_non_metals_per_formula_unit": {"C8H13NO3": 1}, "dimensions_of_bonding": 0, "is_polar": false, "nearest_neighbours_Å": {"H–O": 1.01, "C–H": 1.09, "C–O": 1.23, "C–N": 1.28}, "neighbours": {"C1": "2 O at 1.23 and 1.31 Å (124° apart) and 1 C at 1.51 Å", "C2": "2 H at 1.09 and 1.10 Å (107° apart), 1 O at 1.40 Å and 1 C at 1.51 Å (O–C–C 113°)", "C3, C4, C5, C6 and C7": "2 H at 1.09 to 1.10 Å (106 to 108° apart) and 2 C at 1.50 to 1.54 Å (C–C–C 109 to 111°)", "C8": "1 N at 1.28 Å and 2 C at 1.50 Å", "H1, H2, H3, H4, H6, H7, H8, H9, H10, H11, H12 and H13": "1 C at 1.09 to 1.10 Å", "H5": "1 O at 1.01 Å, facing 1 O at 1.61 Å (O–H···O 177°)", "O1": "1 C at 1.40 Å and 1 N at 1.42 Å (C–O–N 109°)", "O2": "1 C at 1.23 Å", "O3": "1 H at 1.01 Å and 1 C at 1.31 Å", "N": "1 C at 1.28 Å and 1 O at 1.42 Å (C–N–O 112°)"}, "lowest_mixture_of_other_formulas": [{"formula": "NH3·H2O", "space_group": "Pbca", "share_of_atoms": 0.28, "formation_energy_eV_per_atom": -0.675}, {"formula": "C", "share_of_atoms": 0.28}, {"formula": "H2O", "space_group": "R-3", "share_of_atoms": 0.24, "formation_energy_eV_per_atom": -1.067, "structure_is_from": "the Materials Project"}, {"formula": "CH4", "space_group": "I-43m", "share_of_atoms": 0.2, "formation_energy_eV_per_atom": -0.258, "structure_is_from": "the Materials Project"}], "energy_above_that_mixture_meV_per_atom": 205}, "structure": {"cell": {"a": 4.968, "b": 8.446, "c": 10.596, "alpha": 111.2, "beta": 101.44, "gamma": 93.61}, "sites": [["C", "2i", 0.0677, 0.4416, 0.3197], ["C", "2i", 0.1452, 0.3915, 0.181], ["C", "2i", 0.2954, 0.1811, 0.686], ["C", "2i", 0.3116, -0.0106, 0.6242], ["C", "2i", 0.315, 0.243, 0.8432], ["C", "2i", 0.4039, 0.9951, 0.1453], ["C", "2i", 0.4218, 0.0508, 0.302], ["C", "2i", 0.4356, 0.8095, 0.0855], ["H", "2i", 0.1018, 0.2101, 0.6349], ["H", "2i", 0.1548, 0.503, 0.1513], ["H", "2i", 0.1342, 0.9164, 0.6356], ["H", "2i", 0.1312, 0.1818, 0.8599], ["H", "2i", 0.2045, 0.5845, 0.513], ["H", "2i", 0.2118, 0.0205, 0.091], ["H", "2i", 0.2431, 0.9829, 0.3169], ["H", "2i", 0.3, 0.9468, 0.5127], ["H", "2i", 0.3538, 0.3554, 0.1933], ["H", "2i", 0.3205, 0.3817, 0.8908], ["H", "2i", 0.4082, 0.1879, 0.3471], ["H", "2i", 0.4645, 0.2525, 0.6671], ["H", "2i", 0.4217, 0.9298, 0.867], ["O", "2i", 0.0349, 0.7497, 0.9238], ["O", "2i", 0.1428, 0.6248, 0.6643], ["O", "2i", 0.2538, 0.5611, 0.4205], ["N", "2i", 0.2687, 0.689, 0.9832]], "relaxed_in": "r²SCAN+rVV10", "before_relaxation": {"source": "a measured one from the Crystallography Open Database", "space_group": "P-1", "cell": {"a": 5.078, "b": 8.653, "c": 10.78, "alpha": 111.26, "beta": 102.44, "gamma": 93.6}, "sites": [["C", "2i", 0.0669, 0.4372, 0.3204], ["C", "2i", 0.1431, 0.3874, 0.1849], ["C", "2i", 0.2947, 0.188, 0.6944], ["C", "2i", 0.3085, 0.0013, 0.6304], ["C", "2i", 0.3204, 0.2456, 0.8492], ["C", "2i", 0.4009, 0.9876, 0.1438], ["C", "2i", 0.4271, 0.0397, 0.2986], ["C", "2i", 0.4316, 0.8061, 0.0812], ["H", "2i", 0.119, 0.2111, 0.6491], ["H", "2i", 0.1431, 0.4841, 0.1565], ["H", "2i", 0.1505, 0.9363, 0.6389], ["H", "2i", 0.1552, 0.1958, 0.8643], ["H", "2i", 0.206, 0.5809, 0.4941], ["H", "2i", 0.2204, 0.0051, 0.0985], ["H", "2i", 0.2696, 0.9802, 0.3122], ["H", "2i", 0.2983, 0.9682, 0.5312], ["H", "2i", 0.3306, 0.3594, 0.1975], ["H", "2i", 0.3335, 0.3693, 0.8902], ["H", "2i", 0.4237, 0.1617, 0.3408], ["H", "2i", 0.4439, 0.2523, 0.679], ["H", "2i", 0.4565, 0.9421, 0.8706], ["O", "2i", 0.0365, 0.751, 0.9204], ["O", "2i", 0.1311, 0.6307, 0.6626], ["O", "2i", 0.2449, 0.5619, 0.4186], ["N", "2i", 0.2677, 0.6893, 0.9779]]}}, "measured": ["Measured at 120 K: a = 5.078 Å, b = 8.653 Å, c = 10.780 Å, α = 111.26°, β = 102.44° and γ = 93.60° (Glidewell et al., Acta Crystallographica C, 2004; COD 2014007). The relaxed volume is 5.6% smaller. In the measured cell, the relaxed fractional coordinates put every atom but H within 0.11 Å of its measured place, and every H within 0.24 Å. A measured place of H is often rough, above all where it was found with X-rays, which hardly see H and put it too near the atom that it is bonded to."], "notes_on_the_results": {"notes": ["DFT reaches this structure both by itself and after a learned potential has taken the relaxation's first steps. No distortion of lower symmetry was looked for, except any that an order of spins or orbitals brings, so the crystal may be unstable against one.", "Its volume ends 6% smaller than in the measured structure from which it began. The calculation leaves out thermal and zero-point expansion.", "The strongest bonds, judged by their lengths, form separate C₈H₁₃O₃N groups, and the shortest contact between those is H–O at 1.61 Å. Between atoms other than H it is O–O at 2.62 Å.", "No moments survive from a start with parallel spins.", "The band gap is indirect, from the zone-boundary point k = (0, 0.5, 0) to the zone-boundary point k = (0.5, 0, −0.5). The least direct gap lies at a point near k = (−0.5, 0.31, 0.36). Here k is in the reciprocal axes of the conventional cell."]}, "run_times": {"relaxation_and_ground_state": ["The learned potential PET-MAD, first guess at the structure, which DFT may not use (50 atoms): 25 s on 4 vCPUs (Intel Xeon).", "r²SCAN+rVV10 single point, 2 runs (50 atoms, 24 k-points, spin-polarised): 10 to 11 s each on 16 vCPUs (AMD EPYC).", "r²SCAN+rVV10 relaxation, 4 runs (50 atoms): from 17 s (16 k-points, 12 steps) to 30 s (24 k-points, 15 steps) on 16 vCPUs (AMD EPYC), summing to 85 s.", "r²SCAN+rVV10 single point with band energies, 3 runs (50 atoms, 36 k-points): from 10 s (bands at 15 k-points) to 16 s (bands at 109 k-points) on 16 vCPUs (AMD EPYC), summing to 41 s.", "Together these used 41 vCPU-minutes."]}}